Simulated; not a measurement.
{"formula": "C10H18Cu2N4O10", "space_group": "P-1", "property": "electric field gradients and quadrupole couplings", "method": {"name": "r²SCAN+rVV10", "program": "dft", "known_error": "In our tests on 74 crystals, none a known magnet or with a U, 83 quadrupole couplings lay typically 10% from the measured ones, but small ones can be far off, and in four salts with nearly degenerate d orbitals Fe's Mössbauer splittings were mostly 1.6 to 3 times too large."}, "notes": ["The gradients are for atoms at rest. Vzz is the tensor's principal value of largest size. A coupling is the size of eQVzz/h, for the isotope's tabulated quadrupole moment Q (Stone, IAEA, INDC(NDS)-0833, 2021). A site's number counts its element's sites in the structure's order.", "The gradients are those of the magnetic state, whose order, uneven filling of the orbitals or slight distortion can give a site a gradient or an asymmetry that the structure's symmetry forbids. Where it makes a site's atoms differ, the largest is given. An NQR line leaves out the hyperfine field of that order, which would split it.", "Our tests had no ²H, and no ¹⁴N in a molecule. Where water or a CH₃, NH₃ or NH₄ group turns, a measured coupling is an average, and can be far smaller.", "The remaining notes are on the crystal's structure and ground state.", "r²SCAN binds monovalent Cu in oxides too weakly against divalent Cu and the metal, by about 0.1 eV for each Cu atom in our test against measurement. So it makes Cu₂O unstable against CuO and Cu, though the real one is stable.", "Without a U, the gap in r²SCAN+rVV10 of a compound with moments on an open d shell can be several times too narrow.", "r²SCAN+rVV10 can choose the wrong magnetic order, or give one to a crystal that really has none."], "caution": "Some of these results are doubtful; see the notes after them.", "values": {"sites": {"N1": {"Vzz_1e21_V_per_m2": -4.5, "asymmetry": 0.16, "isotope": "14N", "quadrupole_coupling_size_MHz": 2.22, "highest_NQR_line_MHz": 1.76}, "N2": {"Vzz_1e21_V_per_m2": -4.05, "asymmetry": 0.12, "isotope": "14N", "quadrupole_coupling_size_MHz": 2.0, "highest_NQR_line_MHz": 1.56}, "H1": {"Vzz_1e21_V_per_m2": 3.27, "asymmetry": 0.08, "isotope": "2H", "quadrupole_coupling_size_MHz": 0.226, "highest_NQR_line_MHz": 0.174}, "H2": {"Vzz_1e21_V_per_m2": 3.59, "asymmetry": 0.05, "isotope": "2H", "quadrupole_coupling_size_MHz": 0.248, "highest_NQR_line_MHz": 0.189}, "H3": {"Vzz_1e21_V_per_m2": 3.3, "asymmetry": 0.06, "isotope": "2H", "quadrupole_coupling_size_MHz": 0.228, "highest_NQR_line_MHz": 0.175}, "H4": {"Vzz_1e21_V_per_m2": 3.85, "asymmetry": 0.11, "isotope": "2H", "quadrupole_coupling_size_MHz": 0.266, "highest_NQR_line_MHz": 0.207}, "H5": {"Vzz_1e21_V_per_m2": 2.88, "asymmetry": 0.05, "isotope": "2H", "quadrupole_coupling_size_MHz": 0.199, "highest_NQR_line_MHz": 0.152}, "H6": {"Vzz_1e21_V_per_m2": 3.52, "asymmetry": 0.12, "isotope": "2H", "quadrupole_coupling_size_MHz": 0.243, "highest_NQR_line_MHz": 0.19}, "H7": {"Vzz_1e21_V_per_m2": 3.41, "asymmetry": 0.06, "isotope": "2H", "quadrupole_coupling_size_MHz": 0.236, "highest_NQR_line_MHz": 0.181}, "H8": {"Vzz_1e21_V_per_m2": 3.11, "asymmetry": 0.07, "isotope": "2H", "quadrupole_coupling_size_MHz": 0.215, "highest_NQR_line_MHz": 0.165}, "H9": {"Vzz_1e21_V_per_m2": 3.43, "asymmetry": 0.06, "isotope": "2H", "quadrupole_coupling_size_MHz": 0.237, "highest_NQR_line_MHz": 0.181}, "Cu": {"Vzz_1e21_V_per_m2": -8.24, "asymmetry": 0.3, "Vzz_axis": "at 89° to its shortest bond (to O)", "isotope": "63Cu", "quadrupole_coupling_size_MHz": 43.8, "highest_NQR_line_MHz": 22.3}, "C1": {"Vzz_1e21_V_per_m2": 3.82, "asymmetry": 0.34}, "C2": {"Vzz_1e21_V_per_m2": 2.89, "asymmetry": 0.02}, "C3": {"Vzz_1e21_V_per_m2": 2.67, "asymmetry": 0.28}, "C4": {"Vzz_1e21_V_per_m2": 3.51, "asymmetry": 0.36}, "C5": {"Vzz_1e21_V_per_m2": 2.54, "asymmetry": 0.28}, "O1": {"Vzz_1e21_V_per_m2": -12.2, "asymmetry": 0.55, "isotope": "17O", "quadrupole_coupling_size_MHz": 7.56, "highest_NQR_line_MHz": 2.16}, "O2": {"Vzz_1e21_V_per_m2": 9.76, "asymmetry": 0.68, "isotope": "17O", "quadrupole_coupling_size_MHz": 6.04, "highest_NQR_line_MHz": 1.68}, "O3": {"Vzz_1e21_V_per_m2": -13.5, "asymmetry": 0.88, "isotope": "17O", "quadrupole_coupling_size_MHz": 8.35, "highest_NQR_line_MHz": 2.25}, "O4": {"Vzz_1e21_V_per_m2": 10.8, "asymmetry": 0.94, "isotope": "17O", "quadrupole_coupling_size_MHz": 6.68, "highest_NQR_line_MHz": 1.79}, "O5": {"Vzz_1e21_V_per_m2": -13.6, "asymmetry": 0.35, "isotope": "17O", "quadrupole_coupling_size_MHz": 8.44, "highest_NQR_line_MHz": 2.48}}}, "structure": {"cell": {"a": 7.155, "b": 7.398, "c": 7.615, "alpha": 89.85, "beta": 77.56, "gamma": 81.79}, "sites": [["N", "2i", 0.0285, 0.2723, 0.1826], ["N", "2i", 0.382, 0.6568, 0.8007], ["H", "2i", -0.0376, 0.2915, 0.3154], ["H", "2i", 0.082, 0.3891, 0.1419], ["H", "2i", 0.1406, 0.1674, 0.1645], ["H", "2i", 0.1512, 0.6153, 0.3798], ["H", "2i", 0.1807, 0.0276, 0.4223], ["H", "2i", 0.1982, 0.4809, 0.5256], ["H", "2i", 0.3861, 0.6733, 0.6671], ["H", "2i", 0.385, 0.5199, 0.8235], ["H", "2i", 0.5043, 0.6901, 0.8322], ["Cu", "2i", 0.1545, 0.7974, 0.9605], ["C", "2i", 0.1571, 0.1885, 0.7374], ["C", "2i", 0.3214, 0.0183, 0.4559], ["C", "2i", 0.339, 0.0963, 0.6163], ["C", "2i", 0.4545, 0.8364, 0.1676], ["C", "2i", 0.4804, 0.9223, 0.3379], ["O", "2i", 0.0811, 0.3429, 0.7016], ["O", "2i", 0.0829, 0.0923, 0.8643], ["O", "2i", 0.241, 0.586, 0.4586], ["O", "2i", 0.2918, 0.8916, 0.1273], ["O", "2i", 0.4135, 0.278, 0.9185]], "relaxed_in": "r²SCAN+rVV10", "starting_structure": "a measured one from the Crystallography Open Database"}, "ground_state": {"method": "r²SCAN+rVV10", "program": "dft", "energy_above_hull_meV_per_atom": 117, "magnetic_order": "ferromagnetic", "kind_of_order_is_decided_in_this_method": false}, "notes_on_the_results": {"notes": ["By Löwdin's projections, Cu's d orbitals hold 9.32 electrons, and dxy + dx²−y² − (dxz + dyz)/2 − dz² is −0.57, with z along the axis of Vzz. These counts move charge from anions to cations, so they compare only between sites with like neighbours, and to about 0.03 electron. A positive imbalance makes Vzz more positive, but uneven p orbitals, which aren't counted, often outweigh it.", "Where the asymmetry is near 1, Vzz's sign and axis say little.", "The remaining notes are on the crystal's structure and ground state.", "The magnetic order is undecided, since the lowest states are too close to rank with confidence.", "The gap depends on the order: in r²SCAN+rVV10 and on the same k-points, another state, with opposed spins and no net moment, has a gap that is 0.09 eV wider."]}, "run_times": {"this_property": ["r²SCAN+rVV10 single point with electric field gradients (44 atoms, 120 k-points, spin-polarised): 77 s on 16 vCPUs (AMD EPYC).", "r²SCAN+rVV10 single point (44 atoms, 120 k-points, spin-polarised): 88 s on 16 vCPUs (AMD EPYC).", "Together these used 44 vCPU-minutes."]}}